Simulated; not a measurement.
{"formula": "NdSmO2Cl2", "space_group": "P4mm", "property": "electric field gradients and quadrupole couplings", "method": {"name": "r²SCAN", "program": "our DFT code", "known_error": "In our tests on 74 crystals, 83 quadrupole couplings of various elements lay typically 10% from the measured ones, and within 25% four times in five, though small ones can be far off."}, "notes": ["The gradients are for atoms at rest. Vzz is the tensor's principal value of largest size. A coupling is the size of eQVzz/h, for the isotope's tabulated quadrupole moment Q (Stone, IAEA, INDC(NDS)-0833, 2021). A site's number counts its element's sites in the structure's order.", "Any hyperfine field from the 4f moments of Nd and Sm is left out.", "The remaining notes are on the crystal's structure and ground state.", "Nd and Sm are calculated as trivalent, with their 4f electrons held in the core, so those moments and levels are left out. Their PAW files are pslibrary's, regenerated with an added f projector that was set by agreement with VASP.", "Sm's empty 4f level may really lie below the conduction band, and narrow the gap.", "The gap in r²SCAN is usually too narrow, unless a real 4f level lies inside it."], "structure": {"cell": {"a": 4.018, "c": 6.775}, "sites": [["Nd", "1a", 0, 0, 0], ["Sm", "1b", 0.5, 0.5, 0.3457], ["O", "2c", 0.5, 0, 0.1775], ["Cl", "1a", 0, 0, 0.5451], ["Cl", "1b", 0.5, 0.5, 0.8019]], "relaxed_in": "r²SCAN", "starting_structure": "a calculated one from the Open Quantum Materials Database"}, "values": {"sites": {"Nd": {"Vzz_1e21_V_per_m2": null}, "Sm": {"Vzz_1e21_V_per_m2": null}, "O": {"Vzz_1e21_V_per_m2": -0.31, "asymmetry": 0.0, "isotope": "17O", "quadrupole_coupling_size_MHz": 0.192, "highest_NQR_line_MHz": 0.058}, "Cl1": {"Vzz_1e21_V_per_m2": -0.59, "asymmetry": 0.0, "Vzz_axis": "along c (towards a neighbouring Nd)", "isotope": "35Cl", "quadrupole_coupling_size_MHz": 1.17, "highest_NQR_line_MHz": 0.586}, "Cl2": {"Vzz_1e21_V_per_m2": -0.138, "asymmetry": 0.0, "Vzz_axis": "along c (towards a neighbouring Sm)", "isotope": "35Cl", "quadrupole_coupling_size_MHz": 0.272, "highest_NQR_line_MHz": 0.136}}}, "ground_state": {"method": "r²SCAN", "program": "our DFT code", "energy_above_hull_meV_per_atom": 2, "magnetic_order_without_4f_moments": "none"}, "notes_on_the_results": {"notes": ["In 10²¹ V/m², Vzz comes out as +5.46 (asymmetry 0.00) at Nd and +9.88 (asymmetry 0.00) at Sm. That isn't given as a value, since the 4f electrons are frozen as a round shell, which leaves out their own gradient.", "By Löwdin's projections, Cl1's p orbital along the axis of Vzz holds 1.83 electrons, and the two across it 1.84 each on average; Cl2's p orbital along the axis of Vzz holds 1.83 electrons, and the two across it 1.84 each on average. These counts move charge from anions to cations, so they compare only between sites with like neighbours, and to about 0.03 electron. In our tests an imbalance of under 0.2 electron followed the gradient poorly."]}, "run_times": {"this_property": ["Our DFT code, r²SCAN single point with electric field gradients (6 atoms, 384 k-points): 9 s on 4 vCPUs (Intel Xeon).", "Our DFT code, r²SCAN single point (6 atoms, 384 k-points): 10 s on 4 vCPUs (Intel Xeon).", "Together these used 76 vCPU-seconds."]}}